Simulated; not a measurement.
{"formula": "ZnSi0.125Ge0.875N2", "space_group": "Pna2_1", "property": "random alloy", "of": {"alloy": "ZnSi1-xGexN2", "x": 0.875}, "method": {"name": "r²SCAN on a special quasirandom cell of 128 atoms, at 0 K and without the entropy of mixing; the gap is HSE06's without spin–orbit coupling, self-consistent on one k-point, plus what a dense mesh adds in the end members, and with degenerate band edges averaged", "program": "The DFT code, and icet 4.0 for the arrangement", "known_error": "In our tests on 150 semiconductors to which it gave 1 to 4 eV, HSE06 missed the measured gap by 0.3 eV on average, and was up to about 1 eV too narrow in ionic ones."}, "notes": ["In our tests two codes' mixing energies differed by up to 1.3 meV per atom, which here would be 0.05 eV in the interaction parameter.", "The cell holds only 4 Si atoms, so it is a rough stand-in for a random alloy, above all for the bowing.", "The distances are means over each shared site's 4 nearest atoms.", "The formation energy is relative to hcp Zn, diamond Ge, diamond Si and N₂ molecules."], "values": {"band_gap_eV": 3.46, "band_gap_with_spin_orbit_eV": 3.46, "gap_type": "direct", "valence_top_at": "Γ", "conduction_bottom_at": "Γ", "bowing_at_this_x_eV": 0.27, "end_members_gaps_in_this_structure_eV": {"ZnSiN2": 4.85, "ZnGeN2": 3.25}, "mixing_energy_meV_per_atom": 3.0, "interaction_parameter_eV_per_shared_site": 0.11, "formation_energy_eV_per_atom": -0.412, "density_g_per_cm3": 5.94, "volume_Å3_per_atom": 11.21, "volume_above_vegards_law_percent": 0.0, "mean_nearest_neighbour_distances_Å": {"Si–N": 1.76, "Ge–N": 1.86}}, "structure": {"cell": {"a": 5.42, "b": 6.403, "c": 5.167}, "sites": [["Zn", "4a", 0.0838, 0.1246, 0], [{"Si": 0.125, "Ge": 0.875}, "4a", 0.0761, 0.6254, 0.0008], ["N", "4a", 0.0647, 0.6087, 0.3579], ["N", "4a", 0.0991, 0.1418, 0.3944]], "relaxed_in": "r²SCAN", "starting_structure": "one between the relaxed ZnSiN2 and ZnGeN2, both begun in the structure of ZnSiN2, which is a calculated one from the Materials Project"}, "ground_state": {"method": "r²SCAN", "program": "dft", "energy_above_hull_meV_per_atom": 3}, "notes_on_the_results": {"notes": ["The bowing is of the gap at Γ, which is 5.17 eV in ZnSiN2 and 3.25 in ZnGeN2.", "The structure is the supercell's average, in ZnSiN2's symmetry, and the atoms lie up to 0.12 Å from its sites. A learned potential took the relaxation's first steps, and DFT finished it."]}, "run_times": {"this_property": ["r²SCAN single point, 2 runs (16 atoms): 12 s (72 k-points, spin-polarised) and 28 s (240 k-points) on 4 vCPUs.", "r²SCAN relaxation (16 atoms, 72 k-points, 4 steps): 12 s on 4 vCPUs (Intel Xeon 6975P-C).", "r²SCAN single point with band energies (16 atoms, 72 k-points, bands at 93 k-points): 5 s on 16 vCPUs (AMD EPYC).", "r²SCAN single point with band energies, 3 runs (16 atoms, 72 k-points): from 6 s (bands at 17 k-points) to 11 s (bands at 10 k-points) on 4 vCPUs (AMD EPYC), summing to 24 s.", "The learned potential PET-MAD, first guess at the structure, which DFT may not use (16 atoms): 15 s on 4 vCPUs (AMD EPYC).", "r²SCAN single point, 4 runs (16 atoms): from 23 s (54 k-points, spin-polarised) to 49 s (64 k-points) on 4 vCPUs (Intel Xeon), summing to 2.0 min.", "r²SCAN relaxation (16 atoms, 54 k-points, 4 steps): 16 s on 4 vCPUs (Intel Xeon).", "r²SCAN relaxation (128 atoms, 2×2×2 k-mesh, 4 steps): 81 s on 16 vCPUs (Intel Xeon).", "r²SCAN single point with band energies, 2 runs: 12 s (16 atoms, 54 k-points, bands at 93 k-points) and 35 s (128 atoms, 1 k-point, bands at 2 k-points) on 16 vCPUs (Intel Xeon).", "r²SCAN single point with band energies, 3 runs (16 atoms, bands at 4 k-points): from 8 s (8 k-points) to 19 s (54 k-points) on 4 vCPUs (Intel Xeon), summing to 38 s.", "The learned potential PET-MAD, relaxations of the shaken end members, with the choice of their supercell (128 atoms): 50 s on 4 vCPUs (AMD EPYC).", "HSE06 single point with band energies, 4 runs (16 atoms, bands at 4 k-points): from 18 s (8 k-points) to 27 s (36 k-points) on 16 vCPUs, summing to 88 s.", "icet and the learned potential PET-MAD, search for a special quasirandom structure, and its relaxation to start DFT from (128 atoms): 39 s on 4 vCPUs (AMD EPYC).", "r²SCAN+SOC single point with band energies, 2 runs (16 atoms, 8 k-points, bands at 4 k-points): 16 to 61 s each on 4 vCPUs (Intel Xeon).", "HSE06 single point with unfolded bands (128 atoms, 1 k-point, bands at 2 k-points): 23 min on 16 vCPUs (Intel Xeon).", "Together these used 7.7 vCPU-hours.", "Its runs, timed or not, include those on its pure end members."]}}